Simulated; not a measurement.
{"formula": "NbVB4", "space_group": "P6/mmm", "property": "plasma frequency and Fermi velocity", "method": {"name": "r²SCAN", "program": "The DFT code and BoltzTraP2 26.3.1", "known_error": "In our tests on 28 metals, its plasma frequencies missed the measured ones by 13% in the median and were mostly too high, most of all in the magnets Fe and FeSn, at 1.7 and 2.6 times the measured."}, "notes": ["BoltzTraP2 interpolated the bands from 288 irreducible k-points. The sums over the Fermi surface are at 300 K, without spin–orbit coupling. The plasma frequency is Drude's, unscreened. All electrons are taken to have one mean free path λ, which isn't calculated. Correlations that make electrons heavier are left out."], "values": {"plasma_frequency_eV": 6.53, "rms_fermi_velocity_1e5_m_per_s": 6.18, "resistivity_times_mean_free_path_1e-16_ohm_m2": 7.36, "lowest_plasma_frequency_eV": 6.42, "highest_plasma_frequency_eV": 6.58, "resistivity_times_mean_free_path_along_best_axis_1e-16_ohm_m2": 7.22, "resistivity_times_mean_free_path_along_worst_axis_1e-16_ohm_m2": 7.64}, "structure": {"cell": {"a": 3.05, "c": 6.332}, "sites": [["Nb", "1a", 0, 0, 0], ["V", "1b", 0, 0, 0.5], ["B", "4h", "1/3", "2/3", 0.2649]], "relaxed_in": "r²SCAN", "starting_structure": "a calculated one from the Materials Project"}, "ground_state": {"method": "r²SCAN", "program": "dft", "energy_above_hull_meV_per_atom": 15, "magnetic_order": "none"}, "notes_on_the_results": {"notes": ["The plasma frequency is 6.58 eV in the ab plane and 6.42 along c, with a root mean square of 6.53. On their own k-mesh, these sums have 0.36 states per eV and atom at the Fermi level.", "The resistivity times λ is 7.22 × 10⁻¹⁶ Ω m² in the ab plane and 7.64 along c, with a harmonic mean of 7.36."]}, "run_times": {"this_property": ["r²SCAN single point with band energies, 3 runs (6 atoms, 1,183 k-points): from 8 s (bands at 135 k-points) to 8 s (bands at 320 k-points) on 4 vCPUs (AMD EPYC), summing to 24 s.", "BoltzTraP2, band interpolation and Boltzmann transport, 2 runs (6 atoms, 6 bands): 12 s (135 irreducible k-points) and 13 s (288 irreducible k-points) on 4 vCPUs (AMD EPYC).", "Together these used 3.3 vCPU-minutes."]}}